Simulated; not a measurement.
{"formula": "In7Te10", "space_group": "R32", "property": "Seebeck coefficient against doping and temperature", "of": {"carriers": "holes"}, "method": {"name": "Boltzmann equation at a constant relaxation time, on HSE06's bands without spin–orbit coupling, as our own script fitted them to its levels and r²SCAN's", "program": "The DFT code and BoltzTraP2 26.3.1", "known_error": "In our only tests with gaps over 1 eV in r²SCAN, on three oxides and TiCoSb, whose gaps reach 2.2 eV, it fell short of all 14 measured coefficients, typically by a third. Those tests were with spin–orbit coupling."}, "notes": ["BoltzTraP2 interpolated the bands from 80 k-points that symmetry leaves distinct, and misses further points near the edges by about 2 meV.", "The values without an axis are for grains of all orientations side by side.", "While one sign of carrier conducts, the coefficient depends on how the relaxation time changes with energy, and not on its length. The second set of values has scattering in proportion to the density of states, which in doped crystals missed measurements by more, nearly always falling short, and sometimes had the wrong sign.", "The highest power factor is sought among the dopings of 10¹⁷ to 10²¹ per cm³ that give the coefficient the carriers' own sign, and leave the Fermi level within 0.5 eV of the gap.", "Doping only moves the Fermi level in the static crystal's bands, which is crude at 10²¹ per cm³. Phonon drag and polarons are left out, and whether the crystal can be so doped or so heated isn't calculated.", "The remaining notes are on the crystal's structure and ground state.", "The gap in r²SCAN+rVV10 is typically 20 to 30% too narrow, by our tests.", "With spin–orbit coupling a gap in r²SCAN+rVV10 is usually too narrow, so it needn't be nearer the real one than the gap without."], "caution": "Some of these results are doubtful; see the notes after them.", "structure": {"cell": {"a": 14.998, "c": 19.016}, "sites": [["In", "6c", 0, 0, 0.073], ["In", "18f", -0.001, 0.5789, 0.2512], ["In", "18f", 0.0833, 0.8884, 0.2699], ["Te", "6c", 0, 0, 0.3362], ["Te", "9d", 0.402, 0, 0], ["Te", "9e", 0.8366, 0, 0.5], ["Te", "18f", 0.0297, 0.5642, 0.398], ["Te", "18f", 0.0444, 0.1933, 0.1299]], "relaxed_in": "r²SCAN+rVV10", "starting_structure": "a measured one from the Crystallography Open Database"}, "values": {"net_doping_per_cm3": [1e+18, 1e+19, 1e+20, 1e+21], "seebeck_coefficient_microvolt_per_K": {"300 K": [640, 441, 239, -2], "600 K": [658, 459, 257, 28], "900 K": [676, 478, 278, 72]}, "seebeck_coefficient_with_scattering_by_density_of_states_microvolt_per_K": {"300 K": [658, 459, 258, 14], "600 K": [673, 474, 272, 38], "900 K": [685, 488, 287, 75]}, "seebeck_coefficient_by_axis_microvolt_per_K": {"a": {"300 K": [646, 448, 246, 1], "600 K": [660, 462, 260, 25], "900 K": [673, 475, 274, 56]}, "c": {"300 K": [627, 428, 227, -11], "600 K": [652, 453, 252, 35], "900 K": [683, 484, 286, 102]}}, "conductivity_over_relaxation_time_1e18_per_ohm_m_s": {"300 K": [0.011, 0.11, 1.1, 7.0], "600 K": [0.0085, 0.085, 0.83, 5.1], "900 K": [0.0066, 0.065, 0.63, 4.2]}, "conductivity_over_relaxation_time_by_axis_1e18_per_ohm_m_s": {"a": {"300 K": [0.011, 0.11, 1.1, 7.4], "600 K": [0.0086, 0.086, 0.84, 5.4], "900 K": [0.0067, 0.066, 0.64, 4.2]}, "c": {"300 K": [0.011, 0.11, 1.1, 6.1], "600 K": [0.0083, 0.083, 0.8, 4.6], "900 K": [0.0064, 0.064, 0.61, 4.2]}}, "undoped_seebeck_coefficient_microvolt_per_K": {"900 K": -499}, "undoped_seebeck_coefficient_with_scattering_by_density_of_states_microvolt_per_K": {"900 K": -877}, "undoped_seebeck_coefficient_by_axis_microvolt_per_K": {"a": {"900 K": -396}, "c": {"900 K": -640}}, "undoped_conductivity_over_relaxation_time_1e18_per_ohm_m_s": {"900 K": 0.00016}, "undoped_conductivity_over_relaxation_time_by_axis_1e18_per_ohm_m_s": {"a": {"900 K": 0.00014}, "c": {"900 K": 0.0002}}, "undoped_carriers_of_each_sign_per_cm3": {"900 K": 6900000000000000.0}, "fermi_level_below_the_valence_band_top_eV": {"300 K": [-0.15, -0.09, -0.02, 0.1], "600 K": [-0.33, -0.21, -0.08, 0.1], "900 K": [-0.52, -0.34, -0.15, 0.08]}, "conductivity_mass_in_electron_masses": {"300 K": [2.6, 2.6, 2.6, 4.0], "600 K": [3.3, 3.3, 3.4, 5.5], "900 K": [4.3, 4.3, 4.4, 6.7]}, "seebeck_mass_in_electron_masses": {"300 K": [3.1, 3.1, 2.9, null], "600 K": [1.8, 1.8, 1.7, 0.46], "900 K": [1.4, 1.4, 1.3, 0.82]}, "highest_power_factor_over_relaxation_time_1e10_W_per_m_K2_s": {"300 K": 6.6, "600 K": 6.0, "900 K": 5.7}, "doping_at_that_power_factor_per_cm3": {"300 K": 2e+20, "600 K": 2e+20, "900 K": 2e+20}, "seebeck_coefficient_at_that_power_factor_microvolt_per_K": {"300 K": 194, "600 K": 198, "900 K": 199}, "gap_of_these_bands_eV": 1.72}, "ground_state": {"method": "r²SCAN+rVV10", "program": "dft", "energy_above_hull_meV_per_atom": 0, "magnetic_order": "none"}, "notes_on_the_results": {"notes": ["The bands are r²SCAN's, corrected by a fit to HSE06's own levels at 32 k-points. Near the edges the fit misses a point that is left out of it by about 8 meV, on average.", "The bands have a gap of 1.72 eV, against a gap of 1.37 eV in r²SCAN.", "Within 0.3 eV of their top, the valence bands have maxima at the zone-boundary point k = (0.5, 0, 0.5) (one valley) and at the zone-boundary point k = (0, 0.5, 1) (3 valleys, 0.30 eV lower). Here k is in the reciprocal axes of the conventional cell. Near the conduction band's bottom the fit misses one of HSE06's own levels by 30 meV. Valleys with a barrier of under 15 meV between them count as one.", "These bands leave out spin–orbit coupling, which in so large a cell could need more than the 108 GiB of memory that we gave a run. It would change the coefficient wherever it splits or moves a band's edge. In the DFT code's r²SCAN, the bands have a gap of 1.26 eV with it, and a gap of 1.37 eV without.", "The undoped values hang on the gap, and the coefficient above all on the assumption that electrons and holes have the same relaxation time. At 900 K they hold only for a perfect crystal, since a real one's defects can outnumber so few carriers. At 900 K the coefficient can be tens of μV/K off, since the sums count no state over 18 kT from the Fermi level. At 300 and 600 K the gap is too wide for the sums to give them.", "Each mass is that of one parabolic band with as many holes and the same conductivity or Seebeck coefficient. The Seebeck mass is null where no such band was found.", "The remaining notes are on the crystal's structure and ground state.", "The ground state's band edges weren't searched for again with spin–orbit coupling, so its gap with that may be too wide."]}, "run_times": {"this_property": ["r²SCAN single point, 2 runs (34 atoms): 18 s (3×3×3 k-mesh) and 24 s (32 k-points) on 16 vCPUs.", "r²SCAN single point with band energies, 3 runs (34 atoms, 3×3×3 k-mesh): from 35 s (bands at 15 k-points) to 56 s (bands at 32 k-points) on 16 vCPUs (AMD EPYC), summing to 2.1 min.", "r²SCAN single point with band energies, 5 runs (34 atoms, 3×3×3 k-mesh): from 17 s (bands at 2 k-points) to 1.8 min (bands at 55 k-points) on 16 vCPUs (AMD EPYC), summing to 4.5 min.", "Gaussian-process model of a hybrid's correction to the bands, 3 runs: 1 to 2 s each on 4 vCPUs (AMD EPYC), summing to 5 s.", "HSE06 single point with band energies, 5 runs (34 atoms, 4 k-points, bands at 6 k-points, light settings): 92 s to 1.9 min each on 32 vCPUs (AMD EPYC), summing to 8.7 min.", "BoltzTraP2, band interpolation and Boltzmann transport (34 atoms, 25 bands, 80 irreducible k-points): 5 s on 4 vCPUs (AMD EPYC).", "BoltzTraP2, band interpolation and search for valleys (34 atoms, 25 bands, 80 irreducible k-points): 3 s on 4 vCPUs (AMD EPYC).", "Together these used 6.6 vCPU-hours."]}}